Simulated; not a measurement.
{"formula": "BaNbV2O8", "space_group": "C2/m", "property": "orbital make-up of the electronic states", "method": {"name": "r²SCAN+U (U = 1 eV on V), with Löwdin's projections of the states", "program": "our DFT code", "known_error": "In our tests on eleven compounds of Cr to Ni, VASP's U, which acts on other orbitals than our DFT code's, gave the d states 1 to 9 points more of the valence edge, in one made the lowest empty state another band's, and moved the d states' centre up by up to 0.4 eV and the anion's p down by up to 0.6 in the five where those were compared, while another choice of orbitals often changes a share by 10 to 60% of itself."}, "notes": ["Our DFT code projects the states on free atoms' orbitals, made orthogonal by Löwdin's method, and our own script averages over energy, so counts and shares are approximate.", "A shell's centre is the mean energy of the middle 80% of its filled states, over all its element's atoms, and its marks are the means around their 10% and 90% points. Its count includes its share of the bonds, so a formally empty shell has one too.", "What a shell has below the lowest energy that is counted, as in the 2s bands of N, O and F, is left out, so its count can be short.", "Energies are from the Fermi level, and states are counted down to −12 eV, or −17 for Ba 5p. A shell may have gaps between its marks, so its centre is a mean and needn't be a level. Weight in a distant band can pull a mark far out, and the centre too.", "The U lowers the filled states of the shell that it acts on and raises the empty ones, so these figures depend on its size.", "Densities of states are of both spins, and are converged to about 5%, except beside narrow peaks and in dips. Those at the Fermi level are averaged over about 0.1 eV, so beside a steep edge they take in its tail.", "The rest of the states lies in shells that aren't named, such as most elements' outer s, or in no orbital, as between the atoms. Most metals' empty p shells aren't projected on, so their neighbours' counts and shares take in part of that weight.", "The empty d shell of Ba is projected on for the shares, and not for the counts.", "The d shell of Ba is wide enough to take in part of the neighbours' states, so its weight at the Fermi level can be too high.", "These states are calculated without spin–orbit coupling, which would split Ba 5p.", "The remaining notes are on the crystal's structure and ground state.", "r²SCAN+U can choose the wrong magnetic order, or give one to a crystal that really has none."], "caution": "The crystal's structure or ground state is in some doubt; see the notes after the results.", "values": {"filled_shells": {"Ba 5p": {"electrons_per_atom": 5.9, "centre_eV": -13.46, "lower_mark_eV": -13.5, "upper_mark_eV": -13.0}, "Nb 4d": {"electrons_per_atom": 2.6, "centre_eV": -6.32, "lower_mark_eV": -7.7, "upper_mark_eV": -1.6}, "V 3d": {"electrons_per_atom": 3.0, "centre_eV": -5.81, "lower_mark_eV": -7.3, "upper_mark_eV": -2.6}, "O 2p": {"electrons_per_atom": 4.8, "centre_eV": -5.17, "lower_mark_eV": -7.1, "upper_mark_eV": -3.7}}, "states_at_the_fermi_level_per_eV_per_atom": 0.15, "mean_states_per_eV_per_atom_in_ranges_from_the_fermi_level": {"−1.5 to 0 eV": 0.055, "−0.3 to 0 eV": 0.19, "0 to 0.3 eV": 0.19, "0 to 1.5 eV": 0.45}, "shares_at_the_fermi_level_percent": {"V 3d": 52, "Nb 4d": 29, "O 2p": 16, "Ba 5d": 1, "the rest": 3}, "states_at_the_fermi_level_per_eV_per_atom_of_its_element": {"Ba 5d": 0.018, "Nb 4d": 0.52, "V 3d": 0.47, "O 2p": 0.036}}, "structure": {"cell": {"a": 8.915, "b": 5.704, "c": 7.628, "beta": 92.72}, "sites": [["Ba", "2a", 0, 0, 0], ["Nb", "2c", 0, 0, 0.5], ["V", "4i", 0.3655, 0, 0.7203], ["O", "4i", 0.2157, 0, 0.5702], ["O", "4i", 0.3112, 0, 0.9251], ["O", "8j", 0.0311, 0.2403, 0.3142]], "relaxed_in": "r²SCAN+U (U = 1 eV on V)", "starting_structure": "a calculated one from the Open Quantum Materials Database"}, "ground_state": {"method": "r²SCAN+U", "program": "our DFT code", "energy_above_hull_meV_per_atom": 65, "magnetic_order": "ferromagnetic", "kind_of_order_is_decided_in_this_method": false}, "notes_on_the_results": {"notes": ["Within 1.5 eV of the Fermi level the density of states, per eV and atom and averaged over about 0.1 eV, is highest (0.93) at +0.80 eV. It stays above half of that from +0.48 to +0.97 eV. Unaveraged, it is under 0.002, as in a gap or a very light band, from about −3.27 to −0.77 eV.", "The remaining notes are on the crystal's structure and ground state.", "The magnetic order is undecided, since the lowest states are too close to rank with confidence.", "The electrons with a U may settle in several states, and this is the lowest that a search found in this cell.", "The ground state's Fermi level lies about 0.8 eV above a gap of about 2.5 eV, with 1 electron between them for every 12 atoms.", "The crystal comes out as a metal with its U, which suits insulators: a U favours moments, and an order of charges or orbitals that would open a gap can be missed."]}, "run_times": {"this_property": ["Our DFT code, r²SCAN+U single point with density of states, 2 runs (12 atoms, 320 k-points, 1,764-point k-mesh for the density of states, spin-polarised): 69 to 97 s each on 16 vCPUs (AMD EPYC).", "Of these, the runs added for the analysis of the shells (methods run: r²SCAN+U) used 26 vCPU-minutes.", "Of these, the runs added for the analysis of the Fermi level (methods run: r²SCAN+U) used 18 vCPU-minutes.", "A calculation may also rest on runs that weren't added for it."]}}